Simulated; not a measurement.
{"formula": "BN", "space_group": "P6_3mc", "property": "point defect", "of": {"defect": "interstitial N"}, "method": {"name": "HSE06 supercell at one k-point, with the atoms held where r²SCAN left them after a search in PBEsol, and corrected for its size", "program": "VASP 6.6.1, with our DFT code for the band gap and the permittivities, and pydefect 0.10.1 for the correction"}, "notes": ["Charges from +1 to −3 were calculated, in a supercell of 128 atoms whose images lie 9.8 Å apart. There, at one mean-value k-point, away from Γ, VASP relaxed 18 defect structures with PBEsol, and then, with r²SCAN, the best at each charge that the defect held. A relaxation stops, often at its first step in the second functional, once it is predicted to gain under 4 meV more in the first or 8 meV in the second, and that gain is counted. One that runs out of steps may have up to 50 meV left. The size correction (after Kumagai and Oba) uses a static permittivity of 6.7 to 7.2 by axis.", "Each charge's spin was chosen at a k-point that splits degenerate levels, and in PBEsol unless another came close there, so a higher one may be the true one. Only the nearest neighbours are listed, so longer bonds may be left out.", "The remaining notes are on the crystal's structure and ground state.", "The gap in r²SCAN is typically 20 to 30% too narrow, by our tests."], "caution": "Some of these results are doubtful; see the notes after them.", "structure": {"cell": {"a": 2.544, "c": 4.208}, "sites": [["B", "2b", "1/3", "2/3", 0], ["N", "2b", "1/3", "2/3", 0.3746]], "relaxed_in": "r²SCAN", "starting_structure": "a calculated one from the Materials Project"}, "values": {"host_band_gap_eV": 6.53, "stable_charges": [1, 0, -1], "transition_levels": [{"charges": "+1/0", "above_valence_band_eV": 1.24, "below_conduction_band_eV": 5.29}, {"charges": "0/-1", "above_valence_band_eV": 2.84, "below_conduction_band_eV": 3.7}]}, "ground_state": {"method": "r²SCAN", "program": "our DFT code", "energy_above_hull_meV_per_atom": 78, "magnetic_order": "none"}, "notes_on_the_results": {"notes": ["VASP then ran HSE06 on three of the defect's structures and on the perfect cell, with the atoms held. Those are the states that were stable in r²SCAN or might become so, and the hybrid hasn't tested any other charge. The valence-band top is the perfect cell's highest level, moved by r²SCAN's step from its k-point to the true top, and the gap of 6.5 eV is HSE06's by our DFT code.", "As the Fermi level rises through the gap, the defect's charge goes from +1 to 0, then −1. (+1/0) lies 1.24 eV above the valence-band top and 5.29 eV below the conduction-band bottom. (0/−1) lies 2.84 eV above the valence-band top and 3.70 eV below the conduction-band bottom.", "Counting from the valence-band top, the study from r²SCAN's energies, in the same gap, has (+1/0) at 1.47 eV; (0/−1) at 3.00 eV.", "At a charge of −1, it has 1 N at 1.31 Å and 2 B at 1.40 Å. At a charge of 0, with one unpaired electron and 55% of the atoms' spin on one N, it has 1 N at 1.27 Å and 2 B at 1.45 Å. At a charge of +1, with two unpaired electrons and 71% of the atoms' spin on two N, it has 1 N at 1.24 Å and 2 B at 1.48 Å.", "HSE06 often makes so wide a gap too narrow, by a few tenths of an eV or, in the widest, by over 2 eV, so levels may lie further from one edge or both than is given, and one just inside the true gap may be missed.", "The remaining notes are on the crystal's structure and ground state.", "The crystal lies 78 meV per atom above another structure of this formula, a measured one (COD 9008997) in space group P6_3/mmc, whose strongest bonds, judged by their lengths, form layers."], "on_the_method": {"known_error": "This sort of defect wasn't checked systematically, but donors' levels deeper than 0.1 eV were 0.3 eV from measured ones on average, and anion vacancies' 0.5 eV."}}, "run_times": {"this_property": ["Our DFT code, r²SCAN single point (4 atoms, 486 k-points): 4 s on 4 vCPUs (AMD EPYC).", "Our DFT code, HSE06 single point with band energies, 2 runs (4 atoms, 320 k-points, bands at 1 k-point): 5 to 6 s each on 16 vCPUs (AMD EPYC).", "Our DFT code, r²SCAN single point with band energies (4 atoms, 1,008 k-points, bands at 4 k-points): 5 s on 4 vCPUs (AMD EPYC).", "Our DFT code, r²SCAN DFPT Γ-point phonons, permittivity and Born charges with their ground state (4 atoms, 486 k-points, further k-points of its own for the field's response): 9 s on 4 vCPUs (AMD EPYC).", "pydefect, finite-size charge corrections, 22 runs: 2 to 4 s each on 4 vCPUs (AMD EPYC), summing to 51 s.", "Its runs, timed or not, include those on the perfect crystal, and the semilocal search for the defect's structures."]}}